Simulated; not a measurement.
{"series": "A free film of non-polar orthorhombic (Pbcn) HfO2 with (111) faces, 5 layers of cations thick, bare", "what_changes": "the strain", "about": "These values are gathered from the members' own records, and the series may have further members that aren't given here. A pair of members is compared in the methods that have both. The methods disagree on it if two put it in opposite orders, each by more than any stated margin, and it's otherwise too close to tell if one is within that margin. Signs are counted likewise. A percentage is null where the mean size is within the margin. Agreement between methods doesn't show that they're right.", "quantities": [{"quantity": "the mean surface energy of its two faces, in J/m²", "methods_and_checks": ["Single points, in VASP unless another code is named, on r²SCAN+rVV10 structures that the learned potential PET-MAD searched, at 0 K with static nuclei. One-shot HSE06 is HSE06's energy and levels on r²SCAN+rVV10's orbitals, without self-consistency. r²SCAN+rVV10's bare surface energies, as means over Wulff shapes, against 17 measured on oxides, nearly all by calorimetry on powders: 28% off on average (our mark is 25%), and 7 are too large in size; the changes between them are 79% off (mark 50%), and 37 of 49 go the right way. This missed our marks. The measurements disagree too: monoclinic ZrO2 has 3.45 J/m² by its heat of solution (Radha et al., 2009), and 1.93 by that of adsorbing water (Drazin and Castro, 2015). r²SCAN+rVV10's shifts of the outer atoms, against 18 from diffraction on TiO2, Al2O3, MgO and ZnO: 64% off on average (our mark is 40%), and 12 are too large in size; 16 of 18 have the right sign. This missed our marks. A search with twice the effort, from another seed, found a lower form, by over 0.02 J/m², in 0 of 40 bare films that keep their phase. The largest gain was 0.00 J/m², or 0% of their mean surface energy. The records give the forms so found, but a film with no such start may have missed as much."], "members": [{"member": "at -3% biaxial strain", "note": "A film that we count as having left this phase is 0.24 J/m² lower in r²SCAN+rVV10. Any faces with which it leaves its phase are passed over, so its faces needn't be those that it has at other thicknesses. It may be partway to the polar orthorhombic (Pca2₁) phase, whose crystal, turned and evenly strained, fits its middle better than its own does: the atoms are a root-mean-square 0.20 Å off, against 0.31.", "r²SCAN+rVV10": 1.612, "r²SCAN": 1.415, "PBEsol": 1.248, "LDA": 1.445, "one-shot HSE06": 1.359, "PBEsol in Quantum ESPRESSO": 1.341}, {"member": "at -1.5% biaxial strain", "note": "A film that we count as having left this phase is 0.39 J/m² lower in r²SCAN+rVV10. Any faces with which it leaves its phase are passed over, so its faces needn't be those that it has at other thicknesses.", "r²SCAN+rVV10": 1.801, "r²SCAN": 1.607, "PBEsol": 1.431, "LDA": 1.623, "one-shot HSE06": 1.539}, {"member": "at its crystal's own lattice", "note": "A film that we count as having left this phase is 0.27 J/m² lower in r²SCAN+rVV10. Any faces with which it leaves its phase are passed over, so its faces needn't be those that it has at other thicknesses.", "r²SCAN+rVV10": 1.707, "r²SCAN": 1.488, "PBEsol": 1.371, "LDA": 1.572, "one-shot HSE06": 1.355}, {"member": "at +1.5% biaxial strain", "note": "A film that we count as having left this phase is 0.24 J/m² lower in r²SCAN+rVV10. Any faces with which it leaves its phase are passed over, so its faces needn't be those that it has at other thicknesses.", "r²SCAN+rVV10": 1.697, "r²SCAN": 1.481, "PBEsol": 1.365, "LDA": 1.558, "one-shot HSE06": 1.346}, {"member": "at +3% biaxial strain", "note": "A film that we count as having left this phase is 0.24 J/m² lower in r²SCAN+rVV10. Any faces with which it leaves its phase are passed over, so its faces needn't be those that it has at other thicknesses.", "r²SCAN+rVV10": 1.673, "r²SCAN": 1.46, "PBEsol": 1.347, "LDA": 1.537, "one-shot HSE06": 1.329}, {"member": "with its lattice free", "note": "It has left its phase, as it was cut, and its middle fits the monoclinic (P2₁/c) crystal."}], "agreement": {"margin": 0.02, "all methods": {"on_each_member's_sign": {"agree": 5, "disagree": 0}, "on_each_pair's_order": {"agree": 5, "disagree": 1, "too_close_to_tell": 4}}, "r²SCAN against r²SCAN+rVV10": {"on_each_member's_sign": {"agree": 5, "disagree": 0}, "on_each_pair's_order": {"agree": 9, "disagree": 0, "too_close_to_tell": 1}, "mean_difference": -0.208, "mean_absolute_difference_as_percent_of_the_mean_size": 12.2, "mean_absolute_difference_in_changes_between_members_as_percent_of_their_mean_size": 16.7}, "PBEsol against r²SCAN+rVV10": {"on_each_member's_sign": {"agree": 5, "disagree": 0}, "on_each_pair's_order": {"agree": 8, "disagree": 0, "too_close_to_tell": 2}, "mean_difference": -0.346, "mean_absolute_difference_as_percent_of_the_mean_size": 20.4, "mean_absolute_difference_in_changes_between_members_as_percent_of_their_mean_size": 29.1}, "LDA against r²SCAN+rVV10": {"on_each_member's_sign": {"agree": 5, "disagree": 0}, "on_each_pair's_order": {"agree": 9, "disagree": 0, "too_close_to_tell": 1}, "mean_difference": -0.151, "mean_absolute_difference_as_percent_of_the_mean_size": 8.9, "mean_absolute_difference_in_changes_between_members_as_percent_of_their_mean_size": 28.4}, "one-shot HSE06 against r²SCAN+rVV10": {"on_each_member's_sign": {"agree": 5, "disagree": 0}, "on_each_pair's_order": {"agree": 5, "disagree": 1, "too_close_to_tell": 4}, "mean_difference": -0.312, "mean_absolute_difference_as_percent_of_the_mean_size": 18.4, "mean_absolute_difference_in_changes_between_members_as_percent_of_their_mean_size": 69.7}}}, {"quantity": "the film's energy over the compound's usual crystal, in meV per cation", "methods_and_checks": ["Single points, in VASP unless another code is named, on r²SCAN+rVV10 structures that the learned potential PET-MAD searched, at 0 K with static nuclei. One-shot HSE06 is HSE06's energy and levels on r²SCAN+rVV10's orbitals, without self-consistency. r²SCAN+rVV10's bare surface energies, as means over Wulff shapes, against 17 measured on oxides, nearly all by calorimetry on powders: 28% off on average (our mark is 25%), and 7 are too large in size; the changes between them are 79% off (mark 50%), and 37 of 49 go the right way. This missed our marks. The measurements disagree too: monoclinic ZrO2 has 3.45 J/m² by its heat of solution (Radha et al., 2009), and 1.93 by that of adsorbing water (Drazin and Castro, 2015). r²SCAN+rVV10's shifts of the outer atoms, against 18 from diffraction on TiO2, Al2O3, MgO and ZnO: 64% off on average (our mark is 40%), and 12 are too large in size; 16 of 18 have the right sign. This missed our marks. A search with twice the effort, from another seed, found a lower form, by over 0.02 J/m², in 0 of 40 bare films that keep their phase. The largest gain was 0.00 J/m², or 0% of their mean surface energy. The records give the forms so found, but a film with no such start may have missed as much."], "members": [{"member": "at -3% biaxial strain", "note": "A film that we count as having left this phase is 0.24 J/m² lower in r²SCAN+rVV10. Any faces with which it leaves its phase are passed over, so its faces needn't be those that it has at other thicknesses. It may be partway to the polar orthorhombic (Pca2₁) phase, whose crystal, turned and evenly strained, fits its middle better than its own does: the atoms are a root-mean-square 0.20 Å off, against 0.31.", "r²SCAN+rVV10": 639.9, "r²SCAN": 571.8, "PBEsol": 547.9, "LDA": 621.7, "one-shot HSE06": 528.9}, {"member": "at -1.5% biaxial strain", "note": "A film that we count as having left this phase is 0.39 J/m² lower in r²SCAN+rVV10. Any faces with which it leaves its phase are passed over, so its faces needn't be those that it has at other thicknesses.", "r²SCAN+rVV10": 662.2, "r²SCAN": 584.5, "PBEsol": 567.1, "LDA": 657.6, "one-shot HSE06": 536.1}, {"member": "at its crystal's own lattice", "note": "A film that we count as having left this phase is 0.27 J/m² lower in r²SCAN+rVV10. Any faces with which it leaves its phase are passed over, so its faces needn't be those that it has at other thicknesses.", "r²SCAN+rVV10": 632.9, "r²SCAN": 539.5, "PBEsol": 544.9, "LDA": 656.9, "one-shot HSE06": 472.4}, {"member": "at +1.5% biaxial strain", "note": "A film that we count as having left this phase is 0.24 J/m² lower in r²SCAN+rVV10. Any faces with which it leaves its phase are passed over, so its faces needn't be those that it has at other thicknesses.", "r²SCAN+rVV10": 662.8, "r²SCAN": 562.8, "PBEsol": 570.5, "LDA": 699.6, "one-shot HSE06": 496.5}, {"member": "at +3% biaxial strain", "note": "A film that we count as having left this phase is 0.24 J/m² lower in r²SCAN+rVV10. Any faces with which it leaves its phase are passed over, so its faces needn't be those that it has at other thicknesses.", "r²SCAN+rVV10": 723.2, "r²SCAN": 616.8, "PBEsol": 625.0, "LDA": 772.1, "one-shot HSE06": 553.9}, {"member": "with its lattice free", "note": "It has left its phase, as it was cut, and its middle fits the monoclinic (P2₁/c) crystal.", "r²SCAN+rVV10": 505.8, "r²SCAN": 436.0, "PBEsol": 408.4, "LDA": 467.9, "one-shot HSE06": 391.4}], "agreement": {"margin": 3.0, "all methods": {"on_each_member's_sign": {"agree": 6, "disagree": 0}, "on_each_pair's_order": {"agree": 11, "disagree": 3, "too_close_to_tell": 1}}, "r²SCAN against r²SCAN+rVV10": {"on_each_member's_sign": {"agree": 6, "disagree": 0}, "on_each_pair's_order": {"agree": 13, "disagree": 1, "too_close_to_tell": 1}, "mean_difference": -85.9, "mean_absolute_difference_as_percent_of_the_mean_size": 13.5, "mean_absolute_difference_in_changes_between_members_as_percent_of_their_mean_size": 24.8}, "PBEsol against r²SCAN+rVV10": {"on_each_member's_sign": {"agree": 6, "disagree": 0}, "on_each_pair's_order": {"agree": 13, "disagree": 0, "too_close_to_tell": 2}, "mean_difference": -93.8, "mean_absolute_difference_as_percent_of_the_mean_size": 14.7, "mean_absolute_difference_in_changes_between_members_as_percent_of_their_mean_size": 5.8}, "LDA against r²SCAN+rVV10": {"on_each_member's_sign": {"agree": 6, "disagree": 0}, "on_each_pair's_order": {"agree": 12, "disagree": 1, "too_close_to_tell": 2}, "mean_difference": 8.17, "mean_absolute_difference_as_percent_of_the_mean_size": 4.5, "mean_absolute_difference_in_changes_between_members_as_percent_of_their_mean_size": 52.3}, "one-shot HSE06 against r²SCAN+rVV10": {"on_each_member's_sign": {"agree": 6, "disagree": 0}, "on_each_pair's_order": {"agree": 13, "disagree": 1, "too_close_to_tell": 1}, "mean_difference": -141.0, "mean_absolute_difference_as_percent_of_the_mean_size": 22.1, "mean_absolute_difference_in_changes_between_members_as_percent_of_their_mean_size": 40.2}}}, {"quantity": "the film's gap, in eV", "methods_and_checks": ["Single points, in VASP unless another code is named, on r²SCAN+rVV10 structures that the learned potential PET-MAD searched, at 0 K with static nuclei. One-shot HSE06 is HSE06's energy and levels on r²SCAN+rVV10's orbitals, without self-consistency. The crystals' ionisation energies in HSE06, one-shot or self-consistent, against 9 from photoemission on oxides and GaN: 7% off on average (our mark is 10%), and 3 are too large in size; the changes between them are 71% off (mark 50%), and 24 of 27 go the right way. This missed our marks. A search with twice the effort, from another seed, found a lower form, by over 0.02 J/m², in 0 of 40 bare films that keep their phase. The largest gain was 0.00 J/m², or 0% of their mean surface energy. The records give the forms so found, but a film with no such start may have missed as much. One-shot gaps are wider than self-consistent ones by 10% in TiO2, 32% in CeO2, and within 5% of them in our other compounds that had both."], "members": [{"member": "at -3% biaxial strain", "note": "A film that we count as having left this phase is 0.24 J/m² lower in r²SCAN+rVV10. Any faces with which it leaves its phase are passed over, so its faces needn't be those that it has at other thicknesses. It may be partway to the polar orthorhombic (Pca2₁) phase, whose crystal, turned and evenly strained, fits its middle better than its own does: the atoms are a root-mean-square 0.20 Å off, against 0.31.", "r²SCAN+rVV10": 4.16, "one-shot HSE06": 5.35}, {"member": "at -1.5% biaxial strain", "note": "A film that we count as having left this phase is 0.39 J/m² lower in r²SCAN+rVV10. Any faces with which it leaves its phase are passed over, so its faces needn't be those that it has at other thicknesses.", "r²SCAN+rVV10": 4.62, "one-shot HSE06": 5.77}, {"member": "at its crystal's own lattice", "note": "A film that we count as having left this phase is 0.27 J/m² lower in r²SCAN+rVV10. Any faces with which it leaves its phase are passed over, so its faces needn't be those that it has at other thicknesses.", "r²SCAN+rVV10": 4.56, "one-shot HSE06": 5.73}, {"member": "at +1.5% biaxial strain", "note": "A film that we count as having left this phase is 0.24 J/m² lower in r²SCAN+rVV10. Any faces with which it leaves its phase are passed over, so its faces needn't be those that it has at other thicknesses.", "r²SCAN+rVV10": 4.43, "one-shot HSE06": 5.65}, {"member": "at +3% biaxial strain", "note": "A film that we count as having left this phase is 0.24 J/m² lower in r²SCAN+rVV10. Any faces with which it leaves its phase are passed over, so its faces needn't be those that it has at other thicknesses.", "r²SCAN+rVV10": 4.34, "one-shot HSE06": 5.56}, {"member": "with its lattice free", "note": "It has left its phase, as it was cut, and its middle fits the monoclinic (P2₁/c) crystal.", "r²SCAN+rVV10": 4.58, "one-shot HSE06": 5.8}], "agreement": {"margin": 0.05, "one-shot HSE06 against r²SCAN+rVV10": {"on_each_member's_sign": {"agree": 6, "disagree": 0}, "on_each_pair's_order": {"agree": 12, "disagree": 0, "too_close_to_tell": 3}, "mean_difference": 1.2, "mean_absolute_difference_as_percent_of_the_mean_size": 26.9, "mean_absolute_difference_in_changes_between_members_as_percent_of_their_mean_size": 16.8}}}, {"quantity": "the crystal's ionisation energy through the film's faces, as their mean, in eV", "methods_and_checks": ["Single points, in VASP unless another code is named, on r²SCAN+rVV10 structures that the learned potential PET-MAD searched, at 0 K with static nuclei. One-shot HSE06 is HSE06's energy and levels on r²SCAN+rVV10's orbitals, without self-consistency. The crystals' ionisation energies in HSE06, one-shot or self-consistent, against 9 from photoemission on oxides and GaN: 7% off on average (our mark is 10%), and 3 are too large in size; the changes between them are 71% off (mark 50%), and 24 of 27 go the right way. This missed our marks. A search with twice the effort, from another seed, found a lower form, by over 0.02 J/m², in 0 of 40 bare films that keep their phase. The largest gain was 0.00 J/m², or 0% of their mean surface energy. The records give the forms so found, but a film with no such start may have missed as much. One-shot gaps are wider than self-consistent ones by 10% in TiO2, 32% in CeO2, and within 5% of them in our other compounds that had both."], "members": [{"member": "at -3% biaxial strain", "note": "A film that we count as having left this phase is 0.24 J/m² lower in r²SCAN+rVV10. Any faces with which it leaves its phase are passed over, so its faces needn't be those that it has at other thicknesses. It may be partway to the polar orthorhombic (Pca2₁) phase, whose crystal, turned and evenly strained, fits its middle better than its own does: the atoms are a root-mean-square 0.20 Å off, against 0.31.", "r²SCAN+rVV10": 7.66, "one-shot HSE06": 8.4}, {"member": "at -1.5% biaxial strain", "note": "A film that we count as having left this phase is 0.39 J/m² lower in r²SCAN+rVV10. Any faces with which it leaves its phase are passed over, so its faces needn't be those that it has at other thicknesses.", "r²SCAN+rVV10": 7.63, "one-shot HSE06": 8.36}, {"member": "at its crystal's own lattice", "note": "A film that we count as having left this phase is 0.27 J/m² lower in r²SCAN+rVV10. Any faces with which it leaves its phase are passed over, so its faces needn't be those that it has at other thicknesses.", "r²SCAN+rVV10": 7.87, "one-shot HSE06": 8.6}, {"member": "at +1.5% biaxial strain", "note": "A film that we count as having left this phase is 0.24 J/m² lower in r²SCAN+rVV10. Any faces with which it leaves its phase are passed over, so its faces needn't be those that it has at other thicknesses.", "r²SCAN+rVV10": 7.73, "one-shot HSE06": 8.48}, {"member": "at +3% biaxial strain", "note": "A film that we count as having left this phase is 0.24 J/m² lower in r²SCAN+rVV10. Any faces with which it leaves its phase are passed over, so its faces needn't be those that it has at other thicknesses.", "r²SCAN+rVV10": 7.6, "one-shot HSE06": 8.35}, {"member": "with its lattice free", "note": "It has left its phase, as it was cut, and its middle fits the monoclinic (P2₁/c) crystal."}], "agreement": {"margin": 0.05, "one-shot HSE06 against r²SCAN+rVV10": {"on_each_member's_sign": {"agree": 5, "disagree": 0}, "on_each_pair's_order": {"agree": 7, "disagree": 0, "too_close_to_tell": 3}, "mean_difference": 0.74, "mean_absolute_difference_as_percent_of_the_mean_size": 9.6, "mean_absolute_difference_in_changes_between_members_as_percent_of_their_mean_size": 9.4}}}, {"quantity": "the mean surface stress, in N/m", "methods_and_checks": ["Single points, in VASP unless another code is named, on r²SCAN+rVV10 structures that the learned potential PET-MAD searched, at 0 K with static nuclei. One-shot HSE06 is HSE06's energy and levels on r²SCAN+rVV10's orbitals, without self-consistency. It hasn't been checked against measurements. A search with twice the effort, from another seed, found a lower form, by over 0.02 J/m², in 0 of 40 bare films that keep their phase. The largest gain was 0.00 J/m², or 0% of their mean surface energy. The records give the forms so found, but a film with no such start may have missed as much."], "members": [{"member": "at -3% biaxial strain", "note": "A film that we count as having left this phase is 0.24 J/m² lower in r²SCAN+rVV10. Any faces with which it leaves its phase are passed over, so its faces needn't be those that it has at other thicknesses. It may be partway to the polar orthorhombic (Pca2₁) phase, whose crystal, turned and evenly strained, fits its middle better than its own does: the atoms are a root-mean-square 0.20 Å off, against 0.31.", "r²SCAN+rVV10": 8.42}, {"member": "at -1.5% biaxial strain", "note": "A film that we count as having left this phase is 0.39 J/m² lower in r²SCAN+rVV10. Any faces with which it leaves its phase are passed over, so its faces needn't be those that it has at other thicknesses.", "r²SCAN+rVV10": 7.19}, {"member": "at its crystal's own lattice", "note": "A film that we count as having left this phase is 0.27 J/m² lower in r²SCAN+rVV10. Any faces with which it leaves its phase are passed over, so its faces needn't be those that it has at other thicknesses.", "r²SCAN+rVV10": 1.66}, {"member": "at +1.5% biaxial strain", "note": "A film that we count as having left this phase is 0.24 J/m² lower in r²SCAN+rVV10. Any faces with which it leaves its phase are passed over, so its faces needn't be those that it has at other thicknesses.", "r²SCAN+rVV10": 1.1}, {"member": "at +3% biaxial strain", "note": "A film that we count as having left this phase is 0.24 J/m² lower in r²SCAN+rVV10. Any faces with which it leaves its phase are passed over, so its faces needn't be those that it has at other thicknesses.", "r²SCAN+rVV10": 0.77}]}]}